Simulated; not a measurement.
{"series": "Permittivity and gap: rutile TiO₂ with 2 Sc for Ti and 1 M for Ti in 8 formula units, in the lowest arrangement found, stress-free", "what_changes": "M", "about": "These values are gathered from the members' own records, and the series may have further members that aren't given here. A pair of members is compared in the methods that have both. The methods disagree on it if two put it in opposite orders, each by more than any stated margin, and it's otherwise too close to tell if one is within that margin. Signs are counted likewise. A percentage is null where the mean size is within the margin. Agreement between methods doesn't show that they're right.", "quantities": [{"quantity": "1000 over the mean static permittivity", "methods_and_checks": ["DFT in VASP at 0 K, in small ordered cells, from structures that the learned potential PET-MAD proposed. Each functional has its own relaxations. A ferroelectric cell's permittivity is that of one frozen domain. So a dopant or strain that makes it more polar can lower it here, and yet raise it at room temperature, by bringing the Curie point nearer. No such permittivity has a check against measurements. Of the checks against measurements that bear on such cells, r²SCAN+rVV10 passed 1 and missed 3, as the members' records say. It missed the check of changes with doping and alloying. A doped cell is one arrangement in one shape of cell, either of which can decide the sign of a change. Undoped rutile TiO₂ is much too soft here. Its permittivity in r²SCAN+rVV10 is about 270 along a and 440 along c, against a measured 90 and 167 at room temperature, and 115 and 251 at 4 K (Samara and Peercy). So it probably turns polar too readily with strain or dopants. In PBEsol even the stress-free crystal distorts, by its vibration at (½, ½, ¼), which the real one doesn't."], "members": [{"member": "Mo", "note": "As the cell repeats, its added Mo and Sc atoms form endless rows of sites under 4.7 Å apart. By formal charges, its ions' shifts give a polarisation in µC/cm² of 15.5 in r²SCAN+rVV10, 15.1 in PBEsol and 14.6 in the LDA. Its own record lists a doubt.", "r²SCAN+rVV10": 19.2, "PBEsol": 16.5, "LDA": 18.6}, {"member": "W", "note": "As the cell repeats, its added Sc and W atoms form an endless network of sites under 4.7 Å apart. By formal charges, its ions' shifts give a polarisation in µC/cm² of 3.7 in r²SCAN+rVV10, 3.7 in PBEsol and 2.7 in the LDA. Its own record lists a doubt.", "r²SCAN+rVV10": 12.5, "PBEsol": 11.6, "LDA": 13.3}], "agreement": {"margin": 0.4, "all methods": {"on_each_member's_sign": {"agree": 2, "disagree": 0}, "on_each_pair's_order": {"agree": 1, "disagree": 0}}, "PBEsol against r²SCAN+rVV10": {"on_each_member's_sign": {"agree": 2, "disagree": 0}, "on_each_pair's_order": {"agree": 1, "disagree": 0}, "mean_difference": -1.8, "mean_absolute_difference_as_percent_of_the_mean_size": 11.4, "mean_absolute_difference_in_changes_between_members_as_percent_of_their_mean_size": 26.9}, "LDA against r²SCAN+rVV10": {"on_each_member's_sign": {"agree": 2, "disagree": 0}, "on_each_pair's_order": {"agree": 1, "disagree": 0}, "mean_difference": 0.1, "mean_absolute_difference_as_percent_of_the_mean_size": 4.4, "mean_absolute_difference_in_changes_between_members_as_percent_of_their_mean_size": 20.9}}}, {"quantity": "the permittivity between fields of ±1 MV/cm along the most polarisable axis", "methods_and_checks": ["DFT in VASP at 0 K, in small ordered cells, from structures that the learned potential PET-MAD proposed. Each functional has its own relaxations. Of the checks against measurements that bear on such cells, r²SCAN+rVV10 passed none and missed 1, as the members' records say. A doped cell is one arrangement in one shape of cell, either of which can decide the sign of a change."], "members": [{"member": "Mo", "note": "As the cell repeats, its added Mo and Sc atoms form endless rows of sites under 4.7 Å apart. Its own record lists a doubt.", "r²SCAN+rVV10": 52.6, "PBEsol": 60.4, "LDA": 51.7}, {"member": "W", "note": "As the cell repeats, its added Sc and W atoms form an endless network of sites under 4.7 Å apart. Its own record lists a doubt.", "r²SCAN+rVV10": 110.0, "PBEsol": 124.0, "LDA": 101.0}], "agreement": {"margin": 3.0, "all methods": {"on_each_member's_sign": {"agree": 2, "disagree": 0}, "on_each_pair's_order": {"agree": 1, "disagree": 0}}, "PBEsol against r²SCAN+rVV10": {"on_each_member's_sign": {"agree": 2, "disagree": 0}, "on_each_pair's_order": {"agree": 1, "disagree": 0}, "mean_difference": 10.9, "mean_absolute_difference_as_percent_of_the_mean_size": 13.4, "mean_absolute_difference_in_changes_between_members_as_percent_of_their_mean_size": 10.8}, "LDA against r²SCAN+rVV10": {"on_each_member's_sign": {"agree": 2, "disagree": 0}, "on_each_pair's_order": {"agree": 1, "disagree": 0}, "mean_difference": -4.95, "mean_absolute_difference_as_percent_of_the_mean_size": 6.1, "mean_absolute_difference_in_changes_between_members_as_percent_of_their_mean_size": 14.1}}}, {"quantity": "the gap, in eV", "methods_and_checks": ["DFT in VASP at 0 K, in small ordered cells, from structures that the learned potential PET-MAD proposed. Each functional has its own relaxations, but for the hybrids and any G₀W₀, which are on the r²SCAN+rVV10 structures. Of the checks against measurements that bear on such cells, HSE06 passed 1 and missed none, as the members' records say. A doped cell is one arrangement in one shape of cell, either of which can decide the sign of a change."], "members": [{"member": "Mo", "note": "As the cell repeats, its added Mo and Sc atoms form endless rows of sites under 4.7 Å apart. Its own record lists a doubt.", "r²SCAN+rVV10": 2.32, "PBEsol": 1.99, "LDA": 1.88, "HSE06": 3.39, "dielectric-dependent hybrid": 3.36}, {"member": "W", "note": "As the cell repeats, its added Sc and W atoms form an endless network of sites under 4.7 Å apart. Its own record lists a doubt.", "r²SCAN+rVV10": 2.29, "PBEsol": 1.95, "LDA": 1.9, "HSE06": 3.38, "dielectric-dependent hybrid": 3.25}], "agreement": {"margin": 0.02, "all methods": {"on_each_member's_sign": {"agree": 2, "disagree": 0}, "on_each_pair's_order": {"agree": 0, "disagree": 0, "too_close_to_tell": 1}}, "PBEsol against r²SCAN+rVV10": {"on_each_member's_sign": {"agree": 2, "disagree": 0}, "on_each_pair's_order": {"agree": 1, "disagree": 0}, "mean_difference": -0.335, "mean_absolute_difference_as_percent_of_the_mean_size": 14.5, "mean_absolute_difference_in_changes_between_members_as_percent_of_their_mean_size": 33.3}, "LDA against r²SCAN+rVV10": {"on_each_member's_sign": {"agree": 2, "disagree": 0}, "on_each_pair's_order": {"agree": 0, "disagree": 0, "too_close_to_tell": 1}, "mean_difference": -0.415, "mean_absolute_difference_as_percent_of_the_mean_size": 18.0, "mean_absolute_difference_in_changes_between_members_as_percent_of_their_mean_size": 166.7}, "HSE06 against r²SCAN+rVV10": {"on_each_member's_sign": {"agree": 2, "disagree": 0}, "on_each_pair's_order": {"agree": 0, "disagree": 0, "too_close_to_tell": 1}, "mean_difference": 1.08, "mean_absolute_difference_as_percent_of_the_mean_size": 46.9, "mean_absolute_difference_in_changes_between_members_as_percent_of_their_mean_size": 66.7}, "dielectric-dependent hybrid against r²SCAN+rVV10": {"on_each_member's_sign": {"agree": 2, "disagree": 0}, "on_each_pair's_order": {"agree": 1, "disagree": 0}, "mean_difference": 1.0, "mean_absolute_difference_as_percent_of_the_mean_size": 43.4, "mean_absolute_difference_in_changes_between_members_as_percent_of_their_mean_size": 266.7}}}]}